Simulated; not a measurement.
{"material": "amorphous Zn₅₀Ge₂₆Si₂₄ oxide", "nominal_atomic_percent": {"Ge": 10.4, "O": 60.0, "Si": 9.6, "Zn": 20.0}, "how_its_cells_were_made": "The learned potential PET-MAD-S 1.6 cooled 6 melts of about 100 atoms (starting temperature 3600 to 4100 K) at 80 to 89 K/ps, with its pressure corrected to DFT's, to 45% of their starting temperature, and then to 300 K in a few ps. VASP, in r²SCAN+rVV10 without spin, then relaxed each glass's atoms and volume at 0 K. Springs kept the hot anions from pairing. So fast a quench leaves more disorder than a real glass has, and the composition may really crystallise or unmix.", "cell": "Number 1 of 6. One cell's values scatter about the glass's.", "atoms_in_the_cell": {"Ge": 10, "O": 60, "Si": 10, "Zn": 20}, "structure": {"method": "A learned potential's quench, last relaxed in r²SCAN+rVV10 by our DFT code.", "cubic_cell_side_angstrom": 10.774, "positions_angstrom": {"Ge": [[10.72, 4.94, 9.61], [0.55, 4.29, 4.28], [4.07, 2.6, 8.75], [4.67, 5.56, 8.12], [5.52, 8.42, 4.0], [3.5, 8.22, 2.1], [3.9, 1.1, 5.81], [1.16, 2.01, 9.68], [2.31, 1.84, 3.53], [8.85, 2.63, 9.34]], "O": [[3.97, 6.24, 9.53], [1.58, 8.9, 7.94], [8.58, 7.22, 8.17], [0.45, 9.73, 0.83], [5.51, 0.33, 6.12], [10.15, 6.12, 0.05], [5.13, 4.9, 0.92], [8.09, 3.22, 0.11], [4.12, 9.42, 3.33], [9.23, 9.61, 9.9], [6.13, 6.42, 7.78], [1.0, 3.72, 5.97], [1.82, 7.97, 2.39], [7.98, 10.56, 6.21], [8.76, 8.88, 1.5], [6.47, 10.34, 0.16], [4.84, 1.83, 10.11], [6.27, 2.22, 1.97], [8.19, 5.61, 2.47], [7.57, 1.58, 8.85], [0.43, 3.52, 10.66], [1.22, 5.64, 8.77], [0.27, 6.88, 6.56], [6.69, 9.86, 4.08], [2.54, 5.7, 0.91], [2.09, 1.01, 5.18], [1.82, 1.14, 0.26], [3.86, 9.98, 8.91], [4.08, 1.81, 4.16], [4.34, 6.9, 3.37], [2.46, 3.13, 9.19], [6.57, 9.0, 8.27], [0.22, 4.74, 2.4], [9.4, 4.19, 8.67], [8.65, 2.89, 2.96], [10.29, 1.6, 9.2], [6.58, 7.81, 2.7], [7.14, 7.28, 10.24], [10.18, 7.24, 3.14], [7.04, 1.71, 4.52], [3.17, 9.75, 0.92], [9.57, 10.43, 4.1], [5.2, 3.98, 8.73], [1.91, 5.49, 4.37], [9.74, 5.05, 4.7], [9.28, 0.7, 1.24], [4.5, 7.51, 0.84], [10.25, 9.36, 6.43], [6.15, 4.11, 3.61], [1.74, 0.83, 8.22], [8.23, 7.15, 4.75], [2.9, 2.91, 2.23], [1.8, 0.27, 2.74], [5.08, 8.0, 5.63], [1.75, 8.47, 5.31], [3.91, 2.33, 7.03], [3.55, 5.55, 6.79], [0.64, 2.54, 3.62], [3.3, 10.25, 6.52], [10.05, 1.31, 6.1]], "Si": [[4.01, 6.01, 0.34], [7.04, 7.48, 8.62], [9.55, 10.65, 5.74], [9.62, 9.98, 0.67], [2.56, 10.2, 8.01], [7.08, 2.79, 3.31], [6.83, 0.27, 5.19], [9.06, 6.18, 3.71], [1.79, 10.57, 1.15], [0.77, 8.4, 6.62]], "Zn": [[0.93, 1.93, 6.6], [8.55, 8.82, 3.44], [4.66, 3.35, 2.59], [6.22, 5.86, 2.53], [2.42, 9.9, 4.34], [5.09, 9.29, 7.1], [9.82, 1.35, 3.15], [4.62, 10.63, 10.53], [7.4, 1.09, 0.89], [1.69, 4.02, 1.31], [1.08, 7.18, 4.06], [7.6, 10.45, 9.07], [3.71, 6.34, 5.08], [9.1, 6.85, 6.42], [6.09, 3.4, 10.69], [1.52, 5.26, 6.96], [9.22, 4.19, 1.55], [9.19, 7.61, 10.07], [0.64, 6.6, 1.52], [6.81, 8.56, 0.89]]}}, "density": {"method": "The volume that VASP's r²SCAN+rVV10 gave after the learned potential's quench.", "known_error": "It was 4% from the measured density (root mean square) in 45 oxide glasses and dense films.", "g_per_cm3": 4.35}, "thermal_conductivity": {"method": "Calculated by the harmonic theory of Allen and Feldman, in r²SCAN+rVV10 without spin, by our plane-wave PAW DFT code. That relaxed the cell's atoms again at its volume, to 0.003 eV/Å, and found its force constants by perturbation theory, at 500 eV and Γ. They were interpolated to 4×4×4 wavevectors, with the long-ranged forces of the Born charges. A mode's diffusivity sums its couplings to the others by the heat flux, and we gave that sum's delta function a Gaussian's standard deviation of 1.2 meV, which is four spacings of the lower half of the modes. The modes have Bose–Einstein statistics, and the structure is frozen at every temperature. Anharmonicity, the long free paths of sound waves, any electrons' heat and a film's interfaces are left out.", "known_error": "It usually reads low, and it failed its check on films. For about 55 bulk oxide glasses at room temperature, it gave a median 0.8 of the measured value, and 0.65 to 1.1 for eight in ten. About a quarter of those were measured as diffusivities, which we multiplied by our own heat capacities. For 19 oxide and nitride films the median was 0.8 too, but that range was 0.5 to 1.6, and it predicted the changes between one laboratory's films no better than assuming none. In–Zn and In–Ga–Zn oxides read 0.45 to 0.75, and no oxide of Hf or Zr could be checked. Other temperatures are nearly unchecked, and the cold values can be much lower still, as Si₃N₄'s was at 100 K.", "at_300_k_w_per_m_k": 0.667, "along_x_y_and_z_at_300_k_w_per_m_k": [0.709, 0.662, 0.629], "by_temperature_w_per_m_k": {"100 K": 0.404, "150 K": 0.514, "200 K": 0.585, "250 K": 0.633, "300 K": 0.667, "400 K": 0.71, "500 K": 0.735, "600 K": 0.751}}, "dielectric_response": {"method": "Perturbation theory in r²SCAN+rVV10 by our DFT code, on a shifted 2×2×2 mesh, with the ions' part from the harmonic modes at Γ. One soft mode can dominate that part in a cell.", "known_error": "These weren't themselves checked against measurements. In 356 oxide cells both constants were a median 2% above those of a method in VASP, whose static constant erred by about 25% against measured oxides. That one was 1.6 to 1.8 times too high for five of nine films with much La or Zr, and only 0.4 to 0.6 of the four highest measured constants, those of Nb₂O₅, SrTa₂O₆, LaLuO₃ and a bismuth borate.", "electronic_dielectric_constant": 3.15, "static_dielectric_constant": 11.3, "mean_born_charges_e": {"Ge": 3.37, "O": -1.81, "Si": 3.19, "Zn": 2.14}}, "run_times": ["r²SCAN+rVV10 relaxation, perturbation theory with a field and Allen–Feldman sums in our DFT code (100 atoms): 598 s on 16 vCPUs (AMD EPYC)."]}